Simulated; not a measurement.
{"formula": "ZnGa2O4", "space_group": "Fd-3m", "property": "point defect", "of": {"defect": "Ga on Zn's site"}, "method": {"name": "r²SCAN supercell at one k-point, searched from several starting structures in PBEsol, corrected for its size, and set against HSE06's band edges", "program": "VASP 6.6.1, with our DFT code for the band edges and the permittivity, and pydefect 0.10.1 for the correction", "known_error": "This sort of defect wasn't checked systematically, but donors' levels deeper than 0.1 eV were 0.4 eV from measured ones on average, and anion vacancies' 0.6 eV; formation energies were 0.5 eV off for Schottky and Frenkel pairs, nearly all in halides, and a like calculation of neutral oxygen vacancies was 0.8 eV off."}, "notes": ["Charges from +1 to −1 were calculated, in a supercell of 84 atoms whose images lie 10.2 Å apart. There, at one mean-value k-point, away from Γ, VASP relaxed seven defect structures with PBEsol, and then, with r²SCAN, the best at each charge that the defect held. A relaxation stops, often at its first step in the second functional, once it is predicted to gain under 4 meV more in the first or 8 meV in the second, and that gain is counted. One that runs out of steps may have up to 50 meV left. The size correction (after Kumagai and Oba) uses a static permittivity of 10.5.", "A DX centre isn't ruled out, since the search has missed that deep state of charge −1 in other such donors. Only the nearest neighbours are listed, so longer bonds may be left out. HSE06 often makes so wide a gap too narrow, by a few tenths of an eV or, in the widest, by over 2 eV, so levels may lie further from one edge or both than is given, and one just inside the true gap may be missed. The edges' error also passes into the formation energies of charged states, and of those with a shallow or localised carrier.", "The remaining notes are on the crystal's structure and ground state.", "The gap in r²SCAN is typically 20 to 30% too narrow, by our tests."], "caution": "The crystal's structure or ground state is in some doubt; see the notes after the results.", "values": {"host_band_gap_eV": 4.4, "stable_charges": [1, 0], "transition_levels": [{"charges": "+1/0", "above_valence_band_eV": 4.37, "below_conduction_band_eV": 0.03, "kind": "shallow donor"}], "formation_energy_with_fermi_level_at_valence_band_top_eV": {"+1": -3.74, "0": 0.63}, "formation_energy_with_fermi_level_in_mid_gap_eV": -1.54, "growth_for_these_energies": {"favours_the_defect": "most", "chemical_potentials_from_elements_at_0_K_eV": {"Ga": -0.18, "Zn": -0.29}, "in_equilibrium_with": ["solid Ga₂O₃ from the Materials Project", "solid GaO from our own calculations"]}, "opposite_growth": {"chemical_potentials_from_elements_at_0_K_eV": {"Ga": -3.76, "Zn": -2.17}, "in_equilibrium_with": ["O₂ gas at 1000 K and 1 bar", "solid ZnO from the Materials Project"], "adds_to_formation_energy_eV": 1.7}}, "structure": {"origin_choice": 2, "cell": {"a": 8.328}, "sites": [["Zn", "8a", 0.125, 0.125, 0.125], ["Ga", "16d", 0.5, 0.5, 0.5], ["O", "32e", 0.2616, 0.2616, 0.2616]], "relaxed_in": "r²SCAN", "starting_structure": "a calculated one from the Materials Project"}, "ground_state": {"method": "r²SCAN", "program": "our DFT code", "energy_above_hull_meV_per_atom": 0, "magnetic_order": "none"}, "notes_on_the_results": {"notes": ["Aligned by the mean electrostatic potential, HSE06's valence-band top lies 0.85 eV below r²SCAN's, and its conduction-band bottom 0.32 eV above r²SCAN's, whose gap is 3.23 eV with the supercell's settings. Unless it is said below, a deep level stays put while those edges move, so its depth changes by that edge's shift.", "The level (+1/0) is shallow: no deeper state of its electron was found by a search that began in PBEsol, and a hydrogen-like model with a calculated band mass of 0.27 free-electron masses binds it by roughly 0.033 eV.", "At a charge of +1, it has 4 O at 1.88 Å, where Zn had 4 O at 1.97 Å.", "O₂ is taken as no richer than at 1000 K and 1 bar, and all else is at 0 K. With the Fermi level less than 3.74 eV above the valence-band top its energy is below zero, so it would form until it had pushed the Fermi level back.", "The remaining notes are on the crystal's structure and ground state.", "Learned potentials relaxed some other structures of this formula and put them higher, and DFT didn't calculate them, so one may still be lower."]}, "run_times": {"this_property": ["Our DFT code, r²SCAN single point (14 atoms, 4×4×4 k-mesh): 5 s on 4 vCPUs (Intel Xeon Platinum 8259CL).", "Our DFT code, HSE06 single point with band energies (14 atoms, 4×4×4 k-mesh, bands at 1 k-point): 22 s on 16 vCPUs (AMD EPYC).", "Our DFT code, r²SCAN single point with band energies (14 atoms, 5×5×5 k-mesh, bands at 4 k-points): 6 s on 4 vCPUs (AMD EPYC).", "Our DFT code, r²SCAN DFPT Γ-point phonons, permittivity and Born charges with their ground state (14 atoms, 4×4×4 k-mesh, 4×4×4 k-mesh for the density and further k-points of its own for the field's response): 13 s on 16 vCPUs (AMD EPYC).", "pydefect, finite-size charge corrections, 7 runs: 2 to 3 s each on 4 vCPUs, summing to 15 s.", "Its runs, timed or not, include those on the perfect crystal, and any on an element, but not those behind its hull of competing phases."]}}